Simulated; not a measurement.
{"formula": "Zr10IrSb5", "space_group": "I422", "property": "Mössbauer parameters", "of": {"nucleus": "121Sb"}, "method": {"name": "r²SCAN", "program": "dft", "known_error": "In our tests its isomer shifts missed 16 measured ones by 0.5 mm/s on average, and its quadrupole couplings missed 83 measured ones of various elements, three of them Sb's, by 10% in the median."}, "notes": ["The parameters are for atoms at rest. Velocities are for the γ ray of 37.13 keV. The coupling is eQVzz, for the ground level's tabulated quadrupole moment Q of −543 mb (Stone, IAEA, INDC(NDS)-0833, 2021). A site's number counts its element's sites in the structure's order.", "The isomer shift is against InSb, from the density at the nucleus by a straight line that is fitted to the measured shifts of 16 sites. In our tests that line put InSb itself at +0.47 mm/s, and not at zero. How well it ranks similar crystals hasn't been tested.", "Spin–orbit coupling is left out, which can move the gradients at and beside Ir and Sb. In our tests it moved some heavy elements' by next to nothing, and Bi's in Bi₂Se₃ by over half.", "Where the asymmetry is near 1, the signs and Vzz's axis say little."], "values": {"sites": {"Sb1": {"isomer_shift_mm_per_s": 2.58, "quadrupole_coupling_mm_per_s": -5.96, "Vzz_1e21_V_per_m2": 13.6, "asymmetry": 0, "Vzz_axis": "along c (towards a neighbouring Ir)"}, "Sb2": {"isomer_shift_mm_per_s": 2.22, "quadrupole_coupling_mm_per_s": -5.55, "Vzz_1e21_V_per_m2": 12.7, "asymmetry": 0.81, "Vzz_axis": "at 62° to its shortest bond (to Zr)"}}, "mean_isomer_shift_mm_per_s": 2.29}, "structure": {"cell": {"a": 11.157, "c": 5.596}, "sites": [["Zr", "4c", 0, 0.5, 0], ["Zr", "16k", 0.0766, 0.2158, 0.2458], ["Ir", "2a", 0, 0, 0], ["Sb", "2b", 0, 0, 0.5], ["Sb", "8j", 0.1632, 0.6632, 0.25]], "relaxed_in": "r²SCAN", "starting_structure": "a calculated one, made by putting other elements into a structure from the Materials Project or the Crystallography Open Database and relaxing it with the learned potential PET-OMat"}, "ground_state": {"method": "r²SCAN", "program": "dft", "energy_above_hull_meV_per_atom": 13, "magnetic_order": "none"}, "notes_on_the_results": {"notes": ["By Löwdin's projections, Sb1's valence shell holds 1.43 s and 3.61 p electrons, of which the p orbital along the axis of Vzz holds 1.14 electrons, and the two across it 1.23 each on average; Sb2's valence shell holds 1.47 s and 3.75 p electrons, of which the p orbital along the axis of Vzz holds 1.22 electrons, and the two across it 1.27 each on average. These counts move charge from anions to cations, so they compare only between sites with like neighbours, and to about 0.03 electron. In our tests an imbalance of under 0.2 electron followed the gradient poorly. In a few test crystals an s electron was worth about −19 mm/s of shift, and a p electron +1."]}, "run_times": {"this_property": ["r²SCAN single point with electric field gradients, 2 runs (16 atoms): 18 s (320 k-points) and 28 s (648 k-points) on 16 vCPUs (AMD EPYC).", "r²SCAN single point (16 atoms, 320 k-points): 23 s on 16 vCPUs (AMD EPYC).", "Together these used 18 vCPU-minutes."]}}